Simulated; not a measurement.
{"formula": "Hf2MnGe2", "space_group": "C2/m", "property": "orbital make-up of the electronic states", "method": {"name": "r²SCAN, with Löwdin's projections of the states", "program": "our DFT code", "known_error": "In our tests on 61 crystals, our DFT code and VASP agreed within 0.05 eV on a centre and 1 point on a share nine times in ten, but another choice of orbitals often changes a share by 10 to 60% of itself, and typically moves a centre by 0.1 eV, or by 0.3 for an early metal's d and 0.7 for a metal's p."}, "notes": ["Our DFT code projects the states on free atoms' orbitals, made orthogonal by Löwdin's method, and our own script averages over energy, so counts and shares are approximate.", "A shell's centre is the mean energy of the middle 80% of its filled states, over all its element's atoms, and its marks are the means around their 10% and 90% points. Its count includes its share of the bonds, so a formally empty shell has one too.", "Energies are from the Fermi level, and states are counted down to −12 eV, or −17 for Hf 5d, Ge 4s and Ge 4p. A shell may have gaps between its marks, so its centre is a mean and needn't be a level. Weight in a distant band can pull a mark far out, and the centre too.", "Densities of states are of both spins, and are converged to about 5%, except beside narrow peaks and in dips. Those at the Fermi level are averaged over about 0.1 eV, so beside a steep edge they take in its tail.", "The rest of the states lies in shells that aren't named, such as most elements' outer s, or in no orbital, as between the atoms. Most metals' empty p shells aren't projected on, so their neighbours' counts and shares take in part of that weight.", "These states are calculated without spin–orbit coupling, which would split Hf 5d.", "The remaining notes are on the crystal's structure and ground state.", "A non-collinear magnetic order, of which none was calculated, may be lower.", "r²SCAN can give a metal moments that are too large, or that the real one lacks, and can choose the wrong order."], "structure": {"cell": {"a": 10.485, "b": 3.83, "c": 9.712, "beta": 118.16}, "sites": [["Hf", "4i", -0.0131, 0, 0.3203], ["Hf", "4i", 0.1939, 0, 0.1078], ["Mn", "4i", 0.2893, 0, 0.6382], ["Ge", "4i", 0.3643, 0, 0.4329], ["Ge", "4i", 0.4737, 0, 0.1156]], "relaxed_in": "r²SCAN", "starting_structure": "a calculated one from the Alexandria database"}, "values": {"filled_shells": {"Hf 5d": {"electrons_per_atom": 3.2, "centre_eV": -2.38, "lower_mark_eV": -7.0, "upper_mark_eV": -0.5}, "Mn 3d": {"electrons_per_atom": 5.8, "centre_eV": -2.6, "lower_mark_eV": -4.4, "upper_mark_eV": -0.7}, "Ge 4s": {"electrons_per_atom": 1.3, "centre_eV": -9.65, "lower_mark_eV": -11.5, "upper_mark_eV": -5.7}, "Ge 4p": {"electrons_per_atom": 3.1, "centre_eV": -3.73, "lower_mark_eV": -6.7, "upper_mark_eV": -1.5}}, "states_at_the_fermi_level_per_eV_per_atom": 0.33, "mean_states_per_eV_per_atom_in_ranges_from_the_fermi_level": {"−1.5 to 0 eV": 0.61, "−0.3 to 0 eV": 0.47, "0 to 0.3 eV": 0.29, "0 to 1.5 eV": 0.51}, "shares_at_the_fermi_level_percent": {"Hf 5d": 52, "Mn 3d": 31, "Ge 4p": 9, "Ge 4s": 1, "the rest": 6}, "states_at_the_fermi_level_per_eV_per_atom_of_its_element": {"Hf 5d": 0.44, "Mn 3d": 0.51, "Ge 4s": 0.007, "Ge 4p": 0.078}}, "ground_state": {"method": "r²SCAN", "program": "our DFT code", "energy_above_hull_meV_per_atom": 69, "magnetic_order": "antiferromagnetic"}, "notes_on_the_results": {"notes": ["Within 1.5 eV of the Fermi level the density of states, per eV and atom and averaged over about 0.1 eV, is highest (0.70) at −1.40 eV. Within 1.5 eV of the Fermi level it is lowest (0.27) at +0.15 eV."]}, "run_times": {"this_property": ["Our DFT code, r²SCAN single point with density of states (20 atoms, 400 k-points, 2,268-point k-mesh for the density of states, spin-polarised): 12 min on 16 vCPUs (Intel Xeon)."]}}